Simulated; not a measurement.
{"formula": "TbMnB4", "space_group": "Pbam", "property": "plasma frequency and Fermi velocity", "method": {"name": "r²SCAN", "program": "Our DFT code and BoltzTraP2 26.3.1", "known_error": "In our tests on 28 metals, its plasma frequencies missed the measured ones by 13% in the median and were mostly too high, most of all in the magnets Fe and FeSn, at 1.7 and 2.6 times the measured."}, "notes": ["BoltzTraP2 interpolated the bands from 2380 irreducible k-points. The sums over the Fermi surface are at 300 K, without spin–orbit coupling, averaged over magnetic domains. The plasma frequency is Drude's, unscreened. All electrons are taken to have one mean free path λ, which isn't calculated. Correlations that make electrons heavier are left out.", "These are the figures of the magnetic order that is given, and can change much with that order.", "The remaining notes are on the crystal's structure and ground state.", "Tb is calculated as trivalent, with its 4f electrons held in the core, so their moment and levels are left out. Its PAW file is pslibrary's, regenerated with an added f projector that was set by agreement with VASP.", "r²SCAN can give a metal moments that are too large, or that the real one lacks, and can choose the wrong order."], "values": {"plasma_frequency_eV": 1.68, "rms_fermi_velocity_1e5_m_per_s": 2.05, "resistivity_times_mean_free_path_1e-16_ohm_m2": 39.1, "lowest_plasma_frequency_eV": 1.36, "highest_plasma_frequency_eV": 1.88, "resistivity_times_mean_free_path_along_best_axis_1e-16_ohm_m2": 32.7, "resistivity_times_mean_free_path_along_worst_axis_1e-16_ohm_m2": 56.1}, "structure": {"cell": {"a": 5.952, "b": 11.537, "c": 3.418}, "sites": [["Tb", "4g", 0.1267, 0.1508, 0], ["Mn", "4g", 0.1326, 0.4139, 0], ["B", "4h", 0.0235, 0.6906, 0.5], ["B", "4h", 0.1121, 0.5465, 0.5], ["B", "4h", 0.1378, 0.9676, 0.5], ["B", "4h", 0.2163, 0.8151, 0.5]], "relaxed_in": "r²SCAN", "starting_structure": "a calculated one from the Materials Project"}, "ground_state": {"method": "r²SCAN", "program": "our DFT code", "energy_above_hull_meV_per_atom": 0, "magnetic_order_without_4f_moments": "antiferromagnetic"}, "notes_on_the_results": {"notes": ["The plasma frequency is 1.88 eV along c, 1.75 along b and 1.36 along a, with a root mean square of 1.68. On their own k-mesh, these sums have 0.25 states per eV and atom at the Fermi level.", "The resistivity times λ is 32.7 × 10⁻¹⁶ Ω m² along c, 35.4 along b and 56.1 along a, with a harmonic mean of 39.1."]}, "run_times": {"this_property": ["Our DFT code, r²SCAN single point with band energies, 17 runs (48 atoms, 216 k-points, spin-polarised): from 2.0 min (bands at 52 k-points) to 4.5 min (bands at 320 k-points) on 16 vCPUs (AMD EPYC), summing to 56 min.", "BoltzTraP2, band interpolation and Boltzmann transport, 5 runs (48 atoms, 20 bands): from 3 s (52 irreducible k-points) to 30 s (2,380 irreducible k-points) on 4 vCPUs, summing to 47 s.", "Together these used 15 vCPU-hours."]}}